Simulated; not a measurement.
{"formula": "Zr0.875Ti0.125O2", "space_group": "P2_1/c", "property": "random alloy", "of": {"alloy": "Zr1-xTixO2", "x": 0.125}, "method": {"name": "r²SCAN on a special quasirandom cell of 120 atoms, at 0 K and without the entropy of mixing; the gap is HSE06's without spin–orbit coupling, self-consistent on one k-point, plus what a dense mesh adds in the end members, and with degenerate band edges averaged", "program": "The DFT code, and icet 4.0 for the arrangement"}, "notes": ["In our tests two codes' mixing energies differed by up to 1.3 meV per atom, which here would be 0.04 eV in the interaction parameter.", "The distances are means over each shared site's 7 nearest atoms.", "The formation energy is relative to ω-Zr (lower in r²SCAN than its usual form), ω-Ti (lower in r²SCAN than its usual form) and O₂ molecules.", "The TiO₂ on the hull lies 14 meV per atom below its usual form, which is in space group P4_2/mnm (COD 9001681).", "Coordinates of k are in the reciprocal axes of the conventional cell."], "structure": {"cell": {"a": 5.115, "b": 5.182, "c": 5.315, "beta": 99.42}, "sites": [[{"Zr": 0.875, "Ti": 0.125}, "4e", 0.2244, 0.0438, 0.2891], ["O", "4e", 0.0499, 0.7429, 0.5271], ["O", "4e", 0.4339, 0.1731, 0.6503]], "relaxed_in": "r²SCAN", "starting_structure": "one between the relaxed ZrO2 and TiO2, both begun in the structure of ZrO2, which is a measured one from the Crystallography Open Database"}, "values": {"band_gap_eV": 4.45, "band_gap_with_spin_orbit_eV": 4.45, "gap_type": null, "bowing_at_this_x_eV": null, "end_members_gaps_in_this_structure_eV": {"ZrO2": 5.21, "TiO2": 3.84}, "mixing_energy_meV_per_atom": 12.9, "interaction_parameter_eV_per_shared_site": 0.354, "formation_energy_eV_per_atom": -3.672, "density_g_per_cm3": 5.63, "volume_Å3_per_atom": 11.58, "volume_above_vegards_law_percent": 0.5, "mean_nearest_neighbour_distances_Å": {"Zr–O": 2.16, "Ti–O": 2.09}}, "ground_state": {"method": "r²SCAN", "program": "dft", "energy_above_hull_meV_per_atom": 18}, "notes_on_the_results": {"notes": ["The conduction bottom has only 16% of its weight at zone-boundary point k = (0.5, 0, 0). So the gap is neither direct nor indirect, and may be that of an impurity level within ZrO2's gap.", "The bowing has no value, since a band edge is unlike the end members'. Taken as they stand, the gaps would give 5.41 eV.", "Among measured and predicted phases the hull is of ZrO2 (P2_1/c) and TiO2 (I4_1/amd), and lies 5 meV per atom below the end members in this structure, from which the mixing energy is taken.", "The structure is the supercell's average, in ZrO2's symmetry, and the atoms lie up to 0.18 Å from its sites. A learned potential took the relaxation's first steps, and DFT finished it."], "on_the_method": {"known_error": "In our tests on 35 oxides of early transition metals to which it gave over 4 eV, HSE06's gap was always wider than the measured one, mostly an edge of absorption, by 1.0 eV on average."}}, "run_times": {"this_property": ["r²SCAN single point, 5 runs (12 atoms): from 8 s (80 k-points) to 20 s (280 k-points) on 4 vCPUs, summing to 63 s.", "r²SCAN relaxation (12 atoms, 72 k-points, 5 steps): 11 s on 4 vCPUs (Intel Xeon).", "r²SCAN single point with band energies (12 atoms, 72 k-points, bands at 148 k-points): 6 s on 16 vCPUs (Intel Xeon).", "r²SCAN single point with band energies, 2 runs (12 atoms, 72 k-points): 5 s (bands at 31 k-points) and 10 s (bands at 10 k-points) on 4 vCPUs (Intel Xeon).", "The learned potential PET-MAD, first guess at the structure, which DFT may not use (12 atoms): 11 s on 4 vCPUs (AMD EPYC).", "r²SCAN relaxation, 2 runs (12 atoms): 14 s (48 k-points, 6 steps) and 19 s (90 k-points, 7 steps) on 4 vCPUs (AMD EPYC).", "r²SCAN relaxation (120 atoms, 2×2×2 k-mesh, 5 steps): 72 s on 16 vCPUs (AMD EPYC).", "r²SCAN single point, 2 runs (12 atoms): 7 s (80 k-points) and 15 s (320 k-points) on 4 vCPUs (AMD EPYC).", "r²SCAN single point with band energies, 2 runs: 6 s (12 atoms, 90 k-points, bands at 181 k-points) and 23 s (120 atoms, 1 k-point, bands at 4 k-points) on 16 vCPUs (AMD EPYC).", "r²SCAN single point with band energies, 3 runs (12 atoms): from 5 s (10 k-points, bands at 4 k-points) to 9 s (90 k-points, bands at 48 k-points) on 4 vCPUs (AMD EPYC), summing to 19 s.", "The learned potential PET-MAD, relaxations of the shaken end members, with the choice of their supercell (120 atoms): 88 s on 4 vCPUs (AMD EPYC).", "HSE06 single point with band energies, 4 runs (12 atoms, bands at 4 k-points): from 10 s (40 k-points) to 17 s (90 k-points) on 16 vCPUs (AMD EPYC), summing to 52 s.", "icet and the learned potential PET-MAD, search for a special quasirandom structure, and its relaxation to start DFT from (120 atoms): 2.0 min on 4 vCPUs (AMD EPYC).", "r²SCAN+SOC single point with band energies, 2 runs (12 atoms, 10 k-points, bands at 4 k-points): 9 to 11 s each on 4 vCPUs (AMD EPYC).", "HSE06 single point with unfolded bands (120 atoms, 1 k-point, bands at 4 k-points): 29 min on 16 vCPUs (AMD EPYC).", "Together these used 8.9 vCPU-hours.", "Its runs, timed or not, include those on its pure end members."]}}